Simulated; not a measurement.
{"formula": "Ag4AuSb", "space_group": "Pm", "property": "optical response and colour of a metal", "method": {"name": "r²SCAN", "program": "dft", "known_error": "In our tests on 21 metals, its reflectance near 633 nm missed the measured one by 4 percentage points in the median, but by 19 to 28 in copper, TiN and AuAl₂, and in an earlier test by 38 in VN."}, "notes": ["The spectrum is that of independent particles, without local fields or spin–orbit coupling. The free electrons' damping isn't calculated, but taken as 0.1 eV. The transitions between bands are smeared by 0.1 eV, and their lifetimes, which would smooth peaks and dips, are left out.", "A reflectance is a flat surface's at normal incidence, and the colour is that of its mirror reflection in daylight. They and ε are means over polarisations. The film is free-standing and has that mean ε, and the sunlight is AM1.5G. The sphere is far smaller than the wavelength, and a value for a range is a mean over photon energy.", "r²SCAN puts the filled d bands of Ag too high, so any transitions from them begin too low, in a true metal by some tenths of an eV.", "The lowest plasmon is taken as the first energy at which ε₁ rises through zero with an ε₂ under 2, or under 5 if that zero is sharp. The strongest peak of energy loss can lie far higher. Over 8 eV ε₁ often grazes zero, so the plasmon can be many eV wide, and another zero could have counted. Its energy hasn't been tested against measurement.", "The remaining notes are on the crystal's structure and ground state.", "The crystal's structure is within 0.1 Å of space group Amm2."], "values": {"unscreened_plasma_energy_of_free_electrons_eV": 5.9, "least_unscreened_plasma_energy_over_polarisations_eV": 5.29, "polarisation_of_plasmon_and_onset": "in the direction in which the crystal conducts best", "lowest_plasmon_eV": 9.37, "interband_onset_eV": null, "reflectance_percent": {"450 nm": 62, "550 nm": 71, "633 nm": 71, "650 nm": 72}, "permittivity_at_633_nm": {"ε1": -14, "ε2": 15}, "interband_ε2": {"0.5 eV": 76, "0.75 eV": 53, "1 eV": 37, "1.25 eV": 43, "1.5 eV": 28, "2 eV": 15, "3 eV": 8.7, "5 eV": 4.3}, "plasmonic_quality_−ε1/ε2_at_633_nm": 0.93, "colour_CIELAB": {"L*": 87, "a*": -1, "b*": 7, "C*": 7}, "sunlight_absorbed_by_an_opaque_piece_percent": 28, "daylight_through_a_10_nm_film_percent": 28, "width_of_hyperbolic_range_eV": 0.0, "absorption_of_a_small_sphere_in_water_um2_per_um3": {"400 to 700 nm": 19, "700 to 1350 nm": 3.0}, "mean_interband_ε2_from_800_to_2500_nm": 46}, "structure": {"cell": {"a": 3.036, "b": 4.755, "c": 8.022, "beta": 100.43}, "sites": [["Ag", "1a", 0, 0, 0], ["Ag", "1a", 0.3056, 0, 0.6314], ["Ag", "1b", 0.1064, 0.5, 0.2161], ["Ag", "1b", 0.756, 0.5, 0.5257], ["Au", "1a", 0.6531, 0, 0.3162], ["Sb", "1b", 0.4218, 0.5, 0.8589]], "relaxed_in": "r²SCAN", "starting_structure": "a calculated one from the Alexandria database"}, "ground_state": {"method": "r²SCAN", "program": "dft", "energy_above_hull_meV_per_atom": 89, "magnetic_order": "none"}, "notes_on_the_results": {"notes": ["The free electrons' plasma energy is 5.90 eV (6.7 along a, 5.6 along b and 5.3 perpendicular to the ab plane). The plasmon is given for light polarised in the direction in which the crystal conducts best. With the transitions between bands, the lowest plasmon lies at 9.37 eV, where that polarisation's ε₁ rises through zero and ε₂, with the free electrons' part, is 2.0.", "For light polarised in the direction in which the crystal conducts best, the ε₂ of the transitions between bands is already over 1 at 0.3 eV, the lowest energy that is looked at, so no onset is given. A clear window, in which it stays under 1 just above the plasmon, is looked for only where the plasmon lies under 5 eV.", "At 633 nm, by axis, ε is −23 + 10i along a, −13 + 18i along b and −6.6 + 18i perpendicular to the ab plane. Depending on the polarisation, the reflectance runs from 60 to 85%, a contrast of 25 points.", "The absorption of a small sphere of it in water has no strong, clear peak between 0.5 and 5 eV, but rises to 102 μm² per μm³ by 5 eV. The sphere's plasmon needs ε₁ near −3.5 and a small ε₂.", "From 0.96 eV to 1.25 eV, ε₁ is negative for one polarisation and positive for another. But to count as hyperbolic it has to be larger in size than ε₂ in both, and no such range is 0.05 eV wide. Within that stretch it comes nearest at 1.12 eV, where ε is −65 + 42i along a and 12 + 42i along b."]}, "run_times": {"this_property": ["r²SCAN single point with independent-particle optics (6 atoms, 560 k-points, 280-point k-mesh for the optics, 91 bands, k·p interpolation between the k-points): 2.2 min on 4 vCPUs (AMD EPYC)."]}}